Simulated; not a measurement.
{"formula": "CaI2", "space_group": "P-3m1", "property": "Bader charges", "method": {"name": "r²SCAN+rVV10, with Bader's analysis of the density", "program": "our DFT code", "known_error": "In our tests on over 100 crystals, our DFT code's and VASP's mean charges of an element differed by 0.01 e in the median, and by about 0.3 e at most, in perchlorates, where our DFT code's match a calculation with all the electrons."}, "notes": ["A Bader charge is not an oxidation state: in a salt it's usually smaller, and in an alloy it also counts how the atoms share the space.", "Our own script averages the atoms' charges, and gives any maximum of the density on a bond between two like atoms of a non-metal or metalloid to those atoms.", "The values leave out spin–orbit coupling.", "The remaining notes are on the crystal's structure and ground state.", "The gap of a halide in r²SCAN+rVV10 is typically 25 to 35% too narrow, by our tests.", "With spin–orbit coupling a gap in r²SCAN+rVV10 is usually too narrow, so it needn't be nearer the real one than the gap without."], "caution": "The crystal's structure or ground state is in some doubt; see the notes after the results.", "values": {"mean_charges_e": {"Ca": 1.52, "I": -0.76}, "mean_basin_volumes_Å3": {"Ca": 14.5, "I": 52.6}}, "structure": {"cell": {"a": 4.468, "c": 6.975}, "sites": [["Ca", "1a", 0, 0, 0], ["I", "2d", "1/3", "2/3", 0.254]], "relaxed_in": "r²SCAN+rVV10", "starting_structure": "a calculated one from the Materials Project"}, "ground_state": {"method": "r²SCAN+rVV10", "program": "our DFT code", "energy_above_hull_meV_per_atom": 0, "magnetic_order": "none"}, "notes_on_the_results": {"notes": ["The remaining notes are on the crystal's structure and ground state.", "Learned potentials relaxed some other structures of this formula and put them higher, and DFT didn't calculate them, so one may still be lower."]}, "run_times": {"this_property": ["Our DFT code, r²SCAN+rVV10 single point with Bader charges (3 atoms, 450 k-points): 8 s on 4 vCPUs (AMD EPYC)."]}}